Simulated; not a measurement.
{"formula": "Zr3Al", "space_group": "Pm-3m", "property": "the elastic constants, and the bulk, shear and Young's moduli", "method": {"name": "small strains, starting from the crystal as relaxed in vdW-DF-cx", "program": "VASP 6.6.1", "run_in": "vdW-DF-cx", "as_run": ["VASP strained the relaxed crystal, in vdW-DF-cx."], "in_general": "The cell is strained slightly along each independent direction, its atoms are relaxed, and the elastic constants are read from the stresses, in the ground state's own method and magnetic order. The moduli are Hill's means for a dense polycrystal at 0 K. They say how a perfect crystal gives at first, and nothing of when it yields or breaks. Our DFT code, VASP or ABINIT gives the forces and stresses, and our own scripts fit the constants to them. Outside our DFT code they also relax the atoms, and they correct VASP's stress for its cutoff."}, "notes": ["VASP strained the relaxed crystal, in vdW-DF-cx."], "structure": {"cell": {"a": 4.338}, "sites": [["Zr", "3c", 0, 0.5, 0.5], ["Al", "1a", 0, 0, 0]], "relaxed_in": "vdW-DF-cx", "starting_structure": "a calculated one from the Materials Project"}, "values": {"bulk_modulus_in_GPa": 106, "shear_modulus_in_GPa": 59, "Young's_modulus_in_GPa": 149}, "notes_on_the_results": {"notes": ["Elastic constants in GPa (atoms relaxed under strains of about 2%): C₁₁ = 156, C₁₂ = 81.2, C₄₄ = 79.4.", "A polycrystal, by Hill's mean: bulk modulus 106 GPa, shear modulus 58.7 GPa, Young's modulus 149 GPa, Poisson's ratio 0.27."]}, "run_times": {"this_calculation": ["The learned potential PET-OMat, finite-difference Hessian to precondition DFT's relaxation, 2 runs (4 atoms): 1 s each on 4 vCPUs (AMD EPYC).", "VASP, vdW-DF-cx relaxation in a fixed cell for the elastic constants, 2 runs (4 atoms, 17×17×17 k-mesh, 1 step): 3.1 min each on 16 vCPUs.", "Together these used 1.7 vCPU-hours."]}}